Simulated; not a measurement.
{"series": "Guests put into the same voids of amorphous Ta₃₉Al₁₄N₄₇, in which only the guest changes", "guest": "Li", "host": "amorphous Ta₃₉Al₁₄N₄₇", "what": "One extra Li atom, put in turn into each cell's roomiest void and the roomiest that lies 4.5 Å or more from that, and the lowest way that was found out of the place in which it comes to rest. That can be the site of a host atom, which it has pushed away. These are single hops, often uphill or with neighbours moving too, and not a path across the film.", "method": "Plane-wave PAW DFT in our DFT code, in neutral cells at the host's own lattice, with a Gaussian smearing of 0.1 eV and no vibrational terms. r²SCAN relaxed the atoms to about 0.025 eV/Å, and ran climbing-image elastic bands to 0.06, at the one k-point (¼, ¼, ¼) and without the program's default test that a top has only one unstable direction. Its energies are single points with a search for lower electronic states, on a shifted 2×2×2 mesh, with a smooth cutoff centred on 510 eV, and are extrapolated to no smearing. PBEsol and RPBE have the same structures, scaled to the host's volume in that functional, with no relaxation or search of their own, so a very low barrier can come out negative. They start from r²SCAN's state, or for a foreign guest from V to Ni afresh, with a moment on it.", "search": "The learned potential PET-MAD-S 1.6 let the guest fall, up to six times, to any lower state that it found within 2 Å or behind a barrier under 0.3 eV. It then pulled it in up to 16 directions until it rested in a well 2 Å or more away, and relaxed up to six of those paths. r²SCAN ran up to four of the lowest. From r²SCAN's start, another learned potential then made bands to up to 32 points around the guest, and r²SCAN ran up to three of the lowest. Where r²SCAN met a lower start, both searches proposed again from there, for up to six rounds in all. r²SCAN's lowest band from the last start that moves the guest 1.8 Å or more is given, with any that ends in a well preferred.", "definitions": "The solution energy is the cell's with the guest, less the host's and that of an atom of the guest's element. Where the host relaxed to a lower state once the guest was taken out, that state is the reference (host_settled_by_eV). The barrier is the path's top over its start, and the top over the element is the sum of those two. Any settling of the glass along the path counts in its top and end. An element's reference is its crystal, relaxed in each functional: body-centred cubic Li. A rate is (kT/h) exp(−barrier/kT), with that prefactor assumed, for a guest that is already at the start. It ignores the hop back, and so is no rate of diffusion. Neighbours lie within 0.45 Å of the sum of the two covalent radii. Charges and volumes are Bader's, and are null where the program warned of unstable basins at or beside the guest, and for Be, whose charges proved erratic. Moments are Hirshfeld's, and in a host that is otherwise no magnet a small one on the cell alone may be an artefact. atoms_near lists those within 3.6 Å of the guest, by their x, y and z from it in Å. band is at the one k-point, and gives each image's distance of the guest from its start in Å, and its energy in eV. Of the other bands, an unfinished one was usually stopped as too high, so its top is no saddle, and one to no well ends under 0.05 eV below its top. band's_warnings are the program's own codes. estimated_change_at_a_relaxed_volume_eV comes from the pressures and the bulk modulus, and isn't included in any value.", "lab_check": "This missed its check. It rests on three loose measurements of Cu's activation energy, with a mark of 25% on average. The last probably includes the energy of solution, and our mean top over the element is 58% under it. We found no value that we could use for amorphous Ta–N, Ta–Si–N, Ti–Si–N, W–N or a carbide. In 32 scored cases in metallic glasses the same barrier was on average 53% off, and too low in all. So these single hops' barriers and rates shouldn't be taken for those of long-range diffusion. No solution energy was checked.", "known_errors": "Sites differ, so in nitrides and carbides a case's mean solution energy has a standard error of about 0.24 eV (34% of its typical size), and its mean barrier one of 0.23 eV (18%). In other hosts those are 0.16 eV (26%) and 0.18 eV (16%). A missed path leaves a barrier too high, and a missed site leaves a solution energy too high and usually its barrier too low. A settling of the glass that no run exposed counts as binding, and leaves a solution energy too low. The later rounds of the search lowered the first round's top by over 0.1 eV in 161 of 791 voids. In 5% of hops the motion across the top is chiefly the host's, so the barrier of the guest's own step may differ. In 15 cases, a search twice as hard from another seed moved 90 solution energies by a mean of 0.24 eV (31% of their mean size): 22 down and 14 up by over 0.1 eV, and at worst by 2.0. It moved 88 barriers by a mean of 0.29 eV (22% of their mean size): 22 down and 24 up by over 0.1 eV, and at worst by 2.5. It moved those 15 cases' mean barriers by a mean of 0.16 eV (12% of their mean size). Going from the one k-point to the mesh moved 1309 barriers of voids and vacancies by a mean of 0.05 eV (5% of their mean size), and a 3×3×3 mesh then moved 16 voids' barriers by a mean of 0.02 eV (1% of their mean size). VASP's r²SCAN, on the same structures, differed from 23 barriers by a mean of 0.005 eV (0.5% of their mean size). The test of a top's order left 13 voids' barriers unchanged, 12 of them in metallic glasses. Three more, in trial cells of nitrides, gave no comparison, as the repeat found a lower start. No larger cell was tried.", "the_host": {"cells": "3 periodic cells with no surface, chosen from four or five for a low energy and no strong Bragg peak, though so small a cell can be partly ordered or demixed. Learned potentials quenched them from the melt (NEP89, under 1 GPa, at about 500 and 600 K/ps; PET-MAD-S 1.6 at about 200 K/ps), with springs to keep hot anions from pairing. The learned PET-MAD-S 1.6 annealed each briefly and kept whichever of 430 or more local disturbances, swaps of unlike atoms among them, lowered it, and r²SCAN relaxed it to about zero stress. Such a glass can still settle further, and a deposited film can be more porous, less pure or crystalline.", "atoms_in_a_cell": {"Al": 16, "N": 52, "Ta": 44}, "in_r²SCAN_without_spin": {"density_g_cm3": 11.05, "one_cell's_rough_bulk_modulus_GPa": 220, "states_at_the_Fermi_level_per_eV_and_atom": 0.23}}, "over_the_voids": {"solution_energy_eV": {"count": 6, "mean": {"r²SCAN": -0.3, "PBEsol": -0.43, "RPBE": -0.15}, "r²SCAN's_range": [-0.48, -0.08], "r²SCAN's_standard_error": 0.07, "methods'_agreement_beyond_0.05_eV": {"on_each_member's_sign": {"agree": 4, "disagree": 1, "too_close_to_tell": 1}, "on_each_pair's_order": {"agree": 10, "disagree": 0, "too_close_to_tell": 5}}}, "barrier_eV": {"count": 6, "mean": {"r²SCAN": 1.31, "PBEsol": 1.39, "RPBE": 1.15}, "r²SCAN's_range": [0.39, 2.09], "r²SCAN's_standard_error": 0.26, "methods'_agreement_beyond_0.05_eV": {"on_each_member's_sign": {"agree": 6, "disagree": 0}, "on_each_pair's_order": {"agree": 14, "disagree": 1}}}, "top_over_the_element_eV": {"count": 6, "mean": {"r²SCAN": 1.01, "PBEsol": 0.96, "RPBE": 1.0}, "r²SCAN's_range": [0.31, 1.7], "r²SCAN's_standard_error": 0.21, "methods'_agreement_beyond_0.05_eV": {"on_each_member's_sign": {"agree": 6, "disagree": 0}, "on_each_pair's_order": {"agree": 14, "disagree": 0, "too_close_to_tell": 1}}}}, "voids": [{"cell": 1, "solution_energy_eV": {"r²SCAN": -0.1, "PBEsol": -0.26, "RPBE": 0.04}, "barrier_eV": {"r²SCAN": 0.95, "PBEsol": 1.26, "RPBE": 0.77}, "top_over_the_element_eV": {"r²SCAN": 0.86, "PBEsol": 0.99, "RPBE": 0.81}, "end_over_start_eV": {"r²SCAN": 0.85, "PBEsol": 1.14, "RPBE": 0.69}, "log10_of_the_hop's_rate_per_s": {"100 °C": {"r²SCAN": 0.0, "PBEsol": -4.1, "RPBE": 2.5, "spread": 6.6}, "400 °C": {"r²SCAN": 6.0, "PBEsol": 3.7, "RPBE": 7.4, "spread": 3.7}}, "in_r²SCAN": {"start's_distance_from_the_void_Å": 0.3, "at_the_start": {"neighbours": {"Al": {"count": 3, "shortest_Å": 2.56, "mean_Å": 2.65}, "N": {"count": 4, "shortest_Å": 1.92, "mean_Å": 2.08}, "Ta": {"count": 6, "shortest_Å": 2.79, "mean_Å": 2.98}}, "charge_e": 0.86, "volume_Å³": 2.8, "moment_μB": 0.0, "atoms_near": "N 0.68 -1.80 -0.02; N -1.36 0.79 1.18; N -1.02 0.06 -1.71; N 2.04 0.52 -1.20; Al -2.23 1.05 -0.66; Al 2.31 1.14 0.54; N 1.14 1.43 2.02; Al 2.18 -1.39 -1.00; Ta 0.52 1.03 -2.54; Ta -0.46 -2.05 -1.85; N 0.33 2.82 -0.52; Ta -0.15 -0.05 2.93; Ta -0.36 2.63 1.34; Ta -0.78 -2.87 0.91; Ta 1.96 -1.99 1.75; N 3.10 -0.29 1.38; N -2.12 -2.62 -0.57; N 0.01 -2.10 2.72"}, "host_atoms_displaced_over_1_Å_at_the_start": {}, "rise_in_the_cell's_pressure_on_insertion_GPa": 0.31, "estimated_change_at_a_relaxed_volume_eV": {"solution_energy": 0.0, "barrier": -0.08}, "at_the_top": {"neighbours": {"Al": {"count": 3, "shortest_Å": 2.51, "mean_Å": 2.59}, "N": {"count": 3, "shortest_Å": 1.89, "mean_Å": 1.97}, "Ta": {"count": 3, "shortest_Å": 2.45, "mean_Å": 3.03}}, "charge_e": 0.86, "volume_Å³": 2.9, "moment_μB": 0.0, "atoms_near": "N 1.35 -1.28 0.32; N -0.53 1.30 1.26; N -1.35 0.94 -1.35; Ta -1.04 -0.81 -2.07; Al 1.22 1.97 0.97; Al 1.47 -0.72 2.03; N -1.91 -1.76 -0.42; Al -1.89 1.84 0.14; N 1.90 1.86 -0.78; Al -2.86 -0.84 0.86; N 2.27 0.95 2.13; Al 2.91 -1.33 -0.62; Ta 0.91 1.58 -2.71; Ta -1.17 0.84 3.05; Al 1.33 -3.11 0.42; N -0.06 -2.69 -2.11; N -2.18 -1.00 2.66"}, "moving_most_across_the_top": "the guest", "at_the_end": {"neighbours": {"Al": {"count": 3, "shortest_Å": 2.3, "mean_Å": 2.59}, "N": {"count": 4, "shortest_Å": 1.91, "mean_Å": 2.06}, "Ta": {"count": 2, "shortest_Å": 2.54, "mean_Å": 2.67}}, "charge_e": 0.86, "volume_Å³": 2.7, "moment_μB": 0.0}, "jump_Å": 3.04, "neighbours_left_behind": 10, "other_atoms_that_moved_over_1_Å": ["Ta 1.2"], "band": [[0.0, 0.0], [0.1, 0.39], [0.3, 0.53], [0.8, 0.61], [1.7, 0.85], [2.5, 1.02], [3.0, 0.91]], "other_bands'_tops_eV": ["1.02", "1.02", "1.76 (unfinished)"], "moved_with_spin": false, "rise_in_the_cell's_pressure_from_start_to_top_GPa": 1.9}}, {"cell": 1, "solution_energy_eV": {"r²SCAN": -0.32, "PBEsol": -0.43, "RPBE": -0.2}, "barrier_eV": {"r²SCAN": 1.61, "PBEsol": 1.44, "RPBE": 1.41}, "top_over_the_element_eV": {"r²SCAN": 1.28, "PBEsol": 1.02, "RPBE": 1.21}, "end_over_start_eV": {"r²SCAN": 1.1, "PBEsol": 1.0, "RPBE": 1.05}, "log10_of_the_hop's_rate_per_s": {"100 °C": {"r²SCAN": -8.8, "PBEsol": -6.6, "RPBE": -6.1, "spread": 2.7}, "400 °C": {"r²SCAN": 1.1, "PBEsol": 2.4, "RPBE": 2.6, "spread": 1.5}}, "in_r²SCAN": {"start's_distance_from_the_void_Å": 0.3, "at_the_start": {"neighbours": {"Al": {"count": 3, "shortest_Å": 2.5, "mean_Å": 2.59}, "N": {"count": 4, "shortest_Å": 1.89, "mean_Å": 2.04}, "Ta": {"count": 4, "shortest_Å": 2.57, "mean_Å": 2.88}}, "charge_e": 0.86, "volume_Å³": 2.7, "moment_μB": 0.0, "atoms_near": "N -0.79 -1.70 -0.27; N -0.40 0.39 1.90; N 0.58 1.51 -1.41; N 1.98 -0.82 0.25; Al 1.02 -2.23 -0.52; Ta 2.17 1.38 0.01; Al -1.93 -0.83 -1.52; Al -0.97 2.38 -0.74; Ta -1.40 -1.40 1.97; N -2.26 1.08 -1.32; Ta 1.47 -0.42 2.40; Al -0.29 0.86 -3.01; Ta -0.14 2.48 2.16; N -3.06 -0.35 1.25; N -1.86 2.60 0.98; Al -3.12 1.29 0.42; N 0.48 -2.47 2.30; N -1.15 -0.81 -3.18"}, "host_atoms_displaced_over_1_Å_at_the_start": {}, "rise_in_the_cell's_pressure_on_insertion_GPa": 0.68, "estimated_change_at_a_relaxed_volume_eV": {"solution_energy": -0.01, "barrier": -0.01}, "at_the_top": {"neighbours": {"Al": {"count": 5, "shortest_Å": 2.25, "mean_Å": 2.45}, "N": {"count": 3, "shortest_Å": 1.77, "mean_Å": 1.82}, "Ta": {"count": 1, "shortest_Å": 3.33, "mean_Å": 3.33}}, "charge_e": 0.84, "volume_Å³": 2.5, "moment_μB": 0.0, "atoms_near": "N 1.38 -0.79 -0.79; N -0.69 0.15 1.64; N -1.00 1.02 -1.25; Al -1.86 1.18 0.45; Al 0.54 0.23 -2.20; Al 1.08 -0.47 2.14; N -1.59 -1.99 -0.31; Al -1.62 -1.45 1.46; Al 0.03 -2.31 -1.34; Al -0.18 2.72 -1.20; N 1.57 1.94 -1.75; N 2.14 1.04 2.21; N -0.18 -1.42 -2.99; Ta 3.08 0.49 -1.17; N 2.01 -2.09 1.74; N -3.45 0.19 0.47; Ta 2.49 -2.50 -0.31; N 0.72 3.49 0.31"}, "moving_most_across_the_top": "the guest", "at_the_end": {"neighbours": {"Al": {"count": 5, "shortest_Å": 2.25, "mean_Å": 2.35}, "N": {"count": 4, "shortest_Å": 1.91, "mean_Å": 1.95}, "Ta": {"count": 1, "shortest_Å": 3.18, "mean_Å": 3.18}}, "charge_e": 0.84, "volume_Å³": 2.4, "moment_μB": 0.0}, "jump_Å": 3.29, "neighbours_left_behind": 8, "other_atoms_that_moved_over_1_Å": [], "band": [[0.0, 0.0], [0.8, 0.48], [1.7, 0.58], [1.7, 0.7], [2.1, 1.15], [2.6, 1.63], [3.1, 1.5], [3.2, 1.33], [3.3, 1.03]], "other_bands'_tops_eV": ["1.63", "1.71", "1.71", "2.03 (unfinished)", "2.26 (unfinished)"], "moved_with_spin": false, "rise_in_the_cell's_pressure_from_start_to_top_GPa": 0.31}}, {"cell": 2, "solution_energy_eV": {"r²SCAN": -0.39, "PBEsol": -0.55, "RPBE": -0.27}, "barrier_eV": {"r²SCAN": 2.09, "PBEsol": 2.32, "RPBE": 1.88}, "top_over_the_element_eV": {"r²SCAN": 1.7, "PBEsol": 1.78, "RPBE": 1.61}, "end_over_start_eV": {"r²SCAN": 0.64, "PBEsol": 0.78, "RPBE": 0.56}, "log10_of_the_hop's_rate_per_s": {"100 °C": {"r²SCAN": -15.3, "PBEsol": -18.5, "RPBE": -12.6, "spread": 5.9}, "400 °C": {"r²SCAN": -2.5, "PBEsol": -4.3, "RPBE": -1.0, "spread": 3.3}}, "in_r²SCAN": {"start's_distance_from_the_void_Å": 1.0, "at_the_start": {"neighbours": {"Al": {"count": 1, "shortest_Å": 2.61, "mean_Å": 2.61}, "N": {"count": 2, "shortest_Å": 1.98, "mean_Å": 2.08}, "Ta": {"count": 5, "shortest_Å": 2.81, "mean_Å": 2.98}}, "charge_e": 0.88, "volume_Å³": 3.3, "moment_μB": 0.0, "atoms_near": "N 1.79 -0.52 0.66; N -0.96 -1.03 1.66; N -0.10 1.87 -1.57; Al -0.93 2.44 0.09; N -0.20 1.91 1.77; Ta 1.24 -2.34 -0.93; N -2.42 1.48 -0.41; Ta -2.83 -0.47 0.58; N -0.55 -2.25 -1.80; Ta 2.73 0.27 -1.17; Al -1.03 0.47 2.77; Ta 1.83 1.08 2.20; N 2.22 2.13 0.32; N -2.62 -0.89 -1.40; Ta 1.14 -1.60 2.40; Al -1.87 1.39 -2.20; Al 1.54 2.66 -1.27; Ta 0.86 0.69 -3.32; N 0.71 -3.32 0.88"}, "host_atoms_displaced_over_1_Å_at_the_start": {}, "rise_in_the_cell's_pressure_on_insertion_GPa": 0.38, "estimated_change_at_a_relaxed_volume_eV": {"solution_energy": 0.0, "barrier": -0.05}, "at_the_top": {"neighbours": {"N": {"count": 3, "shortest_Å": 1.78, "mean_Å": 1.96}, "Ta": {"count": 6, "shortest_Å": 2.23, "mean_Å": 2.85}}, "charge_e": 0.84, "volume_Å³": 2.7, "moment_μB": 0.0, "atoms_near": "N 0.69 1.49 0.68; N -0.56 -1.56 0.73; Ta -0.05 -0.21 -2.22; N 1.92 0.08 -1.25; Ta -0.06 0.29 2.38; N -2.13 0.78 1.44; N -1.96 -0.70 -1.95; Ta 2.65 1.00 0.88; Ta 1.52 2.16 -1.39; N 0.26 -2.23 -1.97; Ta -2.53 -1.16 1.56; Al 0.12 -2.62 2.07; Ta -1.02 -3.15 -0.52"}, "moving_most_across_the_top": "the guest", "at_the_end": {"neighbours": {"Al": {"count": 2, "shortest_Å": 2.51, "mean_Å": 2.61}, "N": {"count": 4, "shortest_Å": 1.91, "mean_Å": 2.16}, "Ta": {"count": 6, "shortest_Å": 2.61, "mean_Å": 2.89}}, "charge_e": 0.86, "volume_Å³": 2.9, "moment_μB": 0.0}, "jump_Å": 4.0, "neighbours_left_behind": 6, "other_atoms_that_moved_over_1_Å": [], "band": [[0.0, 0.0], [0.1, 0.15], [0.4, 0.21], [0.9, 0.39], [1.4, 0.67], [1.8, 1.43], [2.2, 2.06], [2.9, 1.43], [3.4, 0.91], [4.0, 0.6]], "other_bands'_tops_eV": ["2.06", "2.59", "2.68 (unfinished)", "2.70 (unfinished)", "2.79 (unfinished)"], "moved_with_spin": false, "rise_in_the_cell's_pressure_from_start_to_top_GPa": 1.6}}, {"cell": 2, "solution_energy_eV": {"r²SCAN": -0.08, "PBEsol": -0.24, "RPBE": 0.09}, "barrier_eV": {"r²SCAN": 0.39, "PBEsol": 0.51, "RPBE": 0.34}, "top_over_the_element_eV": {"r²SCAN": 0.31, "PBEsol": 0.28, "RPBE": 0.43}, "end_over_start_eV": {"r²SCAN": -0.39, "PBEsol": -0.24, "RPBE": -0.36}, "log10_of_the_hop's_rate_per_s": {"100 °C": {"r²SCAN": 7.6, "PBEsol": 5.9, "RPBE": 8.3, "spread": 2.4}, "400 °C": {"r²SCAN": 10.2, "PBEsol": 9.3, "RPBE": 10.6, "spread": 1.3}}, "in_r²SCAN": {"start's_distance_from_the_void_Å": 0.5, "at_the_start": {"neighbours": {"Al": {"count": 2, "shortest_Å": 2.64, "mean_Å": 2.7}, "N": {"count": 4, "shortest_Å": 2.07, "mean_Å": 2.2}, "Ta": {"count": 4, "shortest_Å": 2.61, "mean_Å": 2.83}}, "charge_e": 0.88, "volume_Å³": 3.0, "moment_μB": 0.0, "atoms_near": "N -0.61 -0.75 1.83; N 0.80 1.87 0.53; N 2.23 -0.19 -0.11; N -0.46 1.45 -1.82; N -2.11 1.26 0.63; N -0.06 -2.59 -0.23; Ta 1.63 1.35 -1.52; Ta -0.38 1.45 2.17; Al 1.70 -2.01 0.20; Al -2.22 1.05 -1.28; N -2.46 -0.77 -1.08; Ta -2.50 -0.77 0.99; Al -1.25 -2.12 -1.72; Ta 2.70 1.28 1.30; N 1.55 0.79 2.93; Ta -1.08 -2.92 1.70"}, "host_atoms_displaced_over_1_Å_at_the_start": {}, "rise_in_the_cell's_pressure_on_insertion_GPa": 0.07, "estimated_change_at_a_relaxed_volume_eV": {"solution_energy": 0.0, "barrier": 0.0}, "at_the_top": {"neighbours": {"Al": {"count": 1, "shortest_Å": 2.35, "mean_Å": 2.35}, "N": {"count": 3, "shortest_Å": 1.79, "mean_Å": 1.83}, "Ta": {"count": 6, "shortest_Å": 2.52, "mean_Å": 2.96}}, "charge_e": 0.84, "volume_Å³": 2.6, "moment_μB": 0.0, "atoms_near": "N 1.52 0.63 0.72; N 0.07 0.30 -1.79; N -1.79 -0.01 0.56; Al -1.79 -0.25 -1.51; Ta 0.41 0.14 2.48; Ta 2.26 0.06 -1.41; N 0.08 -1.99 1.90; Ta -1.76 -1.98 1.01; N -1.76 -2.06 -1.06; N 0.10 2.94 -0.26; N -0.93 1.75 2.24; Ta -2.34 1.98 0.55; Ta 2.12 2.56 0.04; Ta 0.07 2.43 -2.26; N 3.03 -1.40 -0.03; N -3.00 1.18 -1.51"}, "moving_most_across_the_top": "the guest", "at_the_end": {"neighbours": {"Al": {"count": 1, "shortest_Å": 2.5, "mean_Å": 2.5}, "N": {"count": 4, "shortest_Å": 1.81, "mean_Å": 1.91}, "Ta": {"count": 6, "shortest_Å": 2.63, "mean_Å": 2.78}}, "charge_e": 0.85, "volume_Å³": 2.4, "moment_μB": 0.0}, "jump_Å": 2.51, "neighbours_left_behind": 5, "other_atoms_that_moved_over_1_Å": [], "band": [[0.0, 0.0], [0.5, 0.06], [0.9, 0.26], [1.4, 0.41], [2.0, 0.08], [2.5, -0.28], [2.5, -0.34]], "other_bands'_tops_eV": ["0.41", "0.54", "0.54", "1.26"], "moved_with_spin": false, "rise_in_the_cell's_pressure_from_start_to_top_GPa": 0.46}}, {"cell": 3, "solution_energy_eV": {"r²SCAN": -0.48, "PBEsol": -0.56, "RPBE": -0.32}, "barrier_eV": {"r²SCAN": 1.83, "PBEsol": 1.75, "RPBE": 1.62}, "top_over_the_element_eV": {"r²SCAN": 1.34, "PBEsol": 1.19, "RPBE": 1.3}, "end_over_start_eV": {"r²SCAN": 1.19, "PBEsol": 1.42, "RPBE": 1.08}, "log10_of_the_hop's_rate_per_s": {"100 °C": {"r²SCAN": -11.8, "PBEsol": -10.8, "RPBE": -9.0, "spread": 2.8}, "400 °C": {"r²SCAN": -0.5, "PBEsol": 0.0, "RPBE": 1.0, "spread": 1.5}}, "in_r²SCAN": {"start's_distance_from_the_void_Å": 0.3, "at_the_start": {"neighbours": {"Al": {"count": 1, "shortest_Å": 2.68, "mean_Å": 2.68}, "N": {"count": 3, "shortest_Å": 1.97, "mean_Å": 2.04}, "Ta": {"count": 8, "shortest_Å": 2.67, "mean_Å": 3.01}}, "charge_e": 0.87, "volume_Å³": 3.1, "moment_μB": 0.0, "atoms_near": "N 1.12 1.30 0.96; N 0.38 -1.62 1.22; N 0.58 0.77 -1.85; N -1.58 1.90 -0.74; Ta 2.37 0.92 -0.79; Al 0.00 -2.67 -0.25; Ta 1.91 -0.45 2.07; N -0.53 -2.01 -2.06; Ta 0.34 2.73 -0.99; Ta -1.37 0.73 -2.50; Ta -0.97 -1.01 2.63; Ta -2.90 0.77 0.21; N -2.64 -0.48 -1.38; Ta 1.08 -0.96 -2.96; N -2.76 -0.62 1.72; N -2.09 2.03 1.73; Ta -0.19 2.07 2.72"}, "host_atoms_displaced_over_1_Å_at_the_start": {}, "rise_in_the_cell's_pressure_on_insertion_GPa": 0.51, "estimated_change_at_a_relaxed_volume_eV": {"solution_energy": 0.0, "barrier": -0.01}, "at_the_top": {"neighbours": {"Al": {"count": 2, "shortest_Å": 2.51, "mean_Å": 2.57}, "N": {"count": 3, "shortest_Å": 1.85, "mean_Å": 1.92}, "Ta": {"count": 4, "shortest_Å": 2.55, "mean_Å": 2.77}}, "charge_e": 0.85, "volume_Å³": 2.7, "moment_μB": 0.0, "atoms_near": "N 0.27 -1.81 -0.30; N -0.84 0.89 1.51; N -0.71 0.96 -1.55; N 2.28 -0.24 0.96; Al 2.12 -1.19 -0.64; Ta -1.00 2.35 -0.02; Ta -0.50 -1.46 -2.07; Al -2.20 -0.44 1.36; Ta 1.03 0.44 2.40; N 1.42 -0.57 -2.46; N -1.32 -1.98 2.13; Ta 0.03 -3.10 1.13; Ta 0.62 2.09 -2.70; N 0.32 3.39 -1.08"}, "moving_most_across_the_top": "the guest", "at_the_end": {"neighbours": {"Al": {"count": 1, "shortest_Å": 2.35, "mean_Å": 2.35}, "N": {"count": 4, "shortest_Å": 1.88, "mean_Å": 2.06}, "Ta": {"count": 5, "shortest_Å": 2.56, "mean_Å": 2.85}}, "charge_e": 0.85, "volume_Å³": 2.7, "moment_μB": 0.0}, "jump_Å": 3.43, "neighbours_left_behind": 10, "other_atoms_that_moved_over_1_Å": ["Al 1.8"], "band": [[0.0, 0.0], [0.6, 0.3], [1.2, 0.81], [1.8, 1.19], [2.0, 1.76], [2.5, 1.78], [3.0, 1.67], [3.2, 1.32], [3.5, 1.12], [3.5, 1.17], [3.4, 1.17]], "band's_warnings": ["neb_end_point"], "other_bands'_tops_eV": ["2.03", "2.03 (unfinished)", "2.17 (unfinished)", "2.72 (unfinished)", "2.78 (unfinished)"], "moved_with_spin": false, "rise_in_the_cell's_pressure_from_start_to_top_GPa": 0.31}}, {"cell": 3, "doubts": ["Some of these results are doubtful; see the notes after them."], "solution_energy_eV": {"r²SCAN": -0.4, "PBEsol": -0.54, "RPBE": -0.24}, "barrier_eV": {"r²SCAN": 0.99, "PBEsol": 1.02, "RPBE": 0.89}, "top_over_the_element_eV": {"r²SCAN": 0.59, "PBEsol": 0.48, "RPBE": 0.65}, "end_over_start_eV": {"r²SCAN": 0.73, "PBEsol": 0.85, "RPBE": 0.64}, "log10_of_the_hop's_rate_per_s": {"100 °C": {"r²SCAN": -0.5, "PBEsol": -0.9, "RPBE": 0.9, "spread": 1.8}, "400 °C": {"r²SCAN": 5.7, "PBEsol": 5.5, "RPBE": 6.5, "spread": 1.0}}, "in_r²SCAN": {"start's_distance_from_the_void_Å": 0.1, "at_the_start": {"neighbours": {"Al": {"count": 1, "shortest_Å": 2.52, "mean_Å": 2.52}, "N": {"count": 4, "shortest_Å": 2.04, "mean_Å": 2.18}, "Ta": {"count": 6, "shortest_Å": 2.74, "mean_Å": 2.93}}, "charge_e": 0.87, "volume_Å³": 3.2, "moment_μB": 0.0, "atoms_near": "N -0.01 0.41 -2.00; N 0.54 -0.15 2.08; N -1.27 1.79 0.06; N 2.21 -0.76 -0.12; Al -1.82 0.81 -1.53; Ta 2.23 0.89 1.31; Ta 2.13 0.37 -1.82; Ta 1.48 -1.97 1.39; Ta 0.34 2.62 -1.33; Ta -0.23 2.52 1.78; Ta -1.41 -0.96 2.60; N -0.55 -2.58 1.67; N -2.77 -0.77 -1.41; Al -1.81 -2.45 -1.12; N -2.98 -0.41 1.41; Al -2.74 1.41 1.34; Ta -0.02 -1.65 -3.02; N -1.58 1.35 2.87"}, "host_atoms_displaced_over_1_Å_at_the_start": {}, "rise_in_the_cell's_pressure_on_insertion_GPa": 0.26, "estimated_change_at_a_relaxed_volume_eV": {"solution_energy": 0.0, "barrier": -0.01}, "at_the_top": {"neighbours": {"Al": {"count": 3, "shortest_Å": 2.62, "mean_Å": 2.71}, "N": {"count": 2, "shortest_Å": 2.11, "mean_Å": 2.12}, "Ta": {"count": 5, "shortest_Å": 2.99, "mean_Å": 3.06}}, "charge_e": null, "moment_μB": 0.0, "atoms_near": "N -1.61 0.79 -1.11; N 0.66 -1.03 1.76; Al -0.03 -2.04 -1.65; N -1.73 1.09 1.69; Al -0.59 2.33 -1.14; N 1.20 1.89 -1.64; Al 1.66 -2.30 0.12; Ta 1.17 -0.03 -2.75; Ta -0.17 0.58 2.93; Ta -2.99 0.25 0.32; Ta -1.02 -2.40 1.57; Ta 2.71 -0.40 1.76; N 1.77 1.39 2.49; N -0.08 3.33 0.45; N -2.79 -1.77 0.75; Ta -2.17 -0.47 -2.62"}, "moving_most_across_the_top": "Al, 5.3 Å from the guest", "at_the_end": {"neighbours": {"Al": {"count": 3, "shortest_Å": 2.66, "mean_Å": 2.73}, "N": {"count": 2, "shortest_Å": 2.1, "mean_Å": 2.15}, "Ta": {"count": 6, "shortest_Å": 2.97, "mean_Å": 3.13}}, "charge_e": null, "moment_μB": 0.0}, "jump_Å": 1.97, "neighbours_left_behind": 8, "other_atoms_that_moved_over_1_Å": ["Al 1.5", "Al 1.4"], "band": [[0.0, 0.0], [0.5, 0.15], [0.7, 0.54], [1.1, 0.65], [1.6, 0.67], [1.9, 0.75], [2.0, 1.02], [2.0, 0.73]], "other_bands'_tops_eV": ["1.87 (unfinished)", "2.28 (unfinished)", "2.56 (unfinished)", "2.65 (unfinished)"], "moved_with_spin": false, "rise_in_the_cell's_pressure_from_start_to_top_GPa": 0.44}, "notes_on_the_results": {"doubts": ["The motion across the top is chiefly that of other atoms, so the barrier of the hopping atom's own step may differ."]}}], "run_times": ["a search for paths on the learned potential PET-MAD-S 1.6 (113 atoms): 1,754 s on 16 vCPUs (Intel Xeon).", "r²SCAN relaxations and elastic bands in our DFT code, for a guest in a void, 12 runs (113 atoms): 32 to 84 s each on one H100.", "searches for saddles and their ends with a learned potential, and not DFT, 6 runs (113 atoms): 24 to 94 s each on one shared H100.", "searches for lower electronic states, and single points in r²SCAN, PBEsol and RPBE, in our DFT code, 6 runs (113 atoms): 108 to 124 s each on one H100.", "r²SCAN relaxation of an element's crystal in our DFT code (1 atoms): 8 s on 8 vCPUs (AMD EPYC).", "PBEsol relaxation of an element's crystal in our DFT code (1 atoms): 7 s on 8 vCPUs (AMD EPYC).", "RPBE relaxation of an element's crystal in our DFT code (1 atoms): 6 s on 8 vCPUs (AMD EPYC).", "searches for lower electronic states, and single points in r²SCAN, PBEsol and RPBE, in our DFT code, 3 runs (112 atoms): 40 to 44 s each on one H200."]}